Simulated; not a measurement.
{"formula": "Ag2SbTe5", "space_group": "P-1", "property": "plasma frequency and Fermi velocity", "method": {"name": "r²SCAN+rVV10", "program": "The DFT code and BoltzTraP2 26.3.1", "known_error": "In our tests on 28 metals, its plasma frequencies missed the measured ones by 13% in the median and were mostly too high, most of all in the magnets Fe and FeSn, at 1.7 and 2.6 times the measured."}, "notes": ["BoltzTraP2 interpolated the bands from 4182 irreducible k-points. The sums over the Fermi surface are at 300 K, without spin–orbit coupling. The plasma frequency is Drude's, unscreened. All electrons are taken to have one mean free path λ, which isn't calculated. Correlations that make electrons heavier are left out."], "structure": {"cell": {"a": 6.188, "b": 6.817, "c": 6.84, "alpha": 78.5, "beta": 63.1, "gamma": 63.86}, "sites": [["Ag", "1a", 0, 0, 0], ["Ag", "1d", 0.5, 0, 0], ["Sb", "1g", 0, 0.5, 0.5], ["Te", "1h", 0.5, 0.5, 0.5], ["Te", "2i", 0.2222, 0.0084, 0.5473], ["Te", "2i", 0.2697, 0.4522, 0.0076]], "relaxed_in": "r²SCAN+rVV10", "starting_structure": "a calculated one from the Alexandria database"}, "values": {"plasma_frequency_eV": 6.64, "rms_fermi_velocity_1e5_m_per_s": 12.8, "resistivity_times_mean_free_path_1e-16_ohm_m2": 14.7, "lowest_plasma_frequency_eV": 6.41, "highest_plasma_frequency_eV": 7.01, "resistivity_times_mean_free_path_along_best_axis_1e-16_ohm_m2": 12.9, "resistivity_times_mean_free_path_along_worst_axis_1e-16_ohm_m2": 16.0}, "ground_state": {"method": "r²SCAN+rVV10", "program": "dft", "energy_above_hull_meV_per_atom": 93, "magnetic_order": "none"}, "notes_on_the_results": {"notes": ["The plasma frequency is 7.01 eV at 8° from a, 6.47 at 8° from the normal to the ac plane and 6.41 at 2° from the normal to the ab plane, with a root mean square of 6.64. On their own k-mesh, these sums have 0.30 states per eV and atom at the Fermi level.", "The resistivity times λ is 12.9 × 10⁻¹⁶ Ω m² at 5° from a, 15.8 at 7° from the normal to the ac plane and 16.0 at 4° from the normal to the ab plane, with a harmonic mean of 14.7."]}, "run_times": {"this_property": ["r²SCAN+rVV10 single point with band energies, 9 runs (8 atoms, 252 k-points): from 12 s (bands at 320 k-points) to 47 s (bands at 1,394 k-points) on 16 vCPUs, summing to 4.3 min.", "BoltzTraP2, band interpolation and Boltzmann transport, 3 runs (8 atoms, 6 bands): from 15 s (496 irreducible k-points) to 27 s (1,472 irreducible k-points) on 4 vCPUs (AMD EPYC), summing to 59 s.", "BoltzTraP2, band interpolation and Boltzmann transport (8 atoms, 6 bands, 4,182 irreducible k-points): 1.7 min on 32 vCPUs (AMD EPYC).", "Together these used 2.1 vCPU-hours."]}}